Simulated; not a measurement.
{"formula": "Ag2SnF6", "space_group": "P2_1/c", "property": "electric field gradients and quadrupole couplings", "method": {"name": "r²SCAN", "program": "dft", "known_error": "In our tests on 74 crystals, 83 quadrupole couplings of various elements lay typically 10% from the measured ones, and within 25% four times in five, though small ones can be far off."}, "notes": ["The gradients are for atoms at rest. Vzz is the tensor's principal value of largest size. A site's number counts its element's sites in the structure's order.", "Spin–orbit coupling is left out, which can move the gradients at and beside Sn. In our tests it moved some heavy elements' by next to nothing, and Bi's in Bi₂Se₃ by over half.", "The remaining notes are on the crystal's structure and ground state.", "r²SCAN puts Cu's and Ag's filled d levels too high, so such a compound's gap is typically 1 to 2 eV too narrow, and can close."], "values": {"sites": {"Ag": {"Vzz_1e21_V_per_m2": 3.33, "asymmetry": 0.3, "Vzz_axis": "at 64° to its shortest bond (to F)"}, "Sn": {"Vzz_1e21_V_per_m2": 2.52, "asymmetry": 0.24}, "F1": {"Vzz_1e21_V_per_m2": 9.47, "asymmetry": 0.75}, "F2": {"Vzz_1e21_V_per_m2": 11.2, "asymmetry": 0.39}, "F3": {"Vzz_1e21_V_per_m2": 8.93, "asymmetry": 0.23}}}, "structure": {"cell": {"a": 5.935, "b": 5.987, "c": 9.615, "beta": 119.24}, "sites": [["Ag", "4e", 0.3228, 0.0716, 0.7737], ["Sn", "2a", 0, 0, 0], ["F", "4e", 0.0396, 0.0976, 0.2067], ["F", "4e", 0.2439, 0.7498, 0.6053], ["F", "4e", 0.3043, 0.1837, 0.0414]], "relaxed_in": "r²SCAN", "starting_structure": "a calculated one from the Alexandria database"}, "ground_state": {"method": "r²SCAN", "program": "dft", "energy_above_hull_meV_per_atom": 23, "magnetic_order": "none"}, "notes_on_the_results": {"notes": ["By Löwdin's projections, Ag's d orbitals hold 9.98 electrons, and dxy + dx²−y² − (dxz + dyz)/2 − dz² is 0.00, with z along the axis of Vzz. These counts move charge from anions to cations, so they compare only between sites with like neighbours, and to about 0.03 electron. A positive imbalance makes Vzz more positive, but uneven p orbitals, which aren't counted, often outweigh it.", "The remaining notes are on the crystal's structure and ground state.", "The crystal lies 23 meV per atom above another structure of this formula, one from our own calculations in space group C2/m."]}, "run_times": {"this_property": ["r²SCAN single point with electric field gradients (18 atoms, 150 k-points): 11 s on 16 vCPUs (AMD EPYC).", "r²SCAN single point (18 atoms, 150 k-points): 15 s on 16 vCPUs (AMD EPYC).", "Together these used 6.9 vCPU-minutes."]}}